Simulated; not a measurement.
{"material": "LaNi9Si2", "space_group": "I4_1/amd (141)", "method": "Plane-wave PAW DFT in our DFT code, on a perfect, fully ordered crystal, which may really be disordered, or stable only at another pressure or temperature. The main method, r²SCAN, relaxed it at 0 K within its space group, and searched its primitive cell for a lower electronic or magnetic state. Its Fermi surface is in r²SCAN, PBEsol, LAK (the meta-GGA of Lebeda, Aschebrock and Kümmel), HSE06 and r²SCAN with spin–orbit coupling, all from that structure and any moments, with no further search. Spin–orbit coupling is left out unless it's named. The interpolated bands were cut into sheets at a row of energies, for a thermal mean at 295 K, and Chambers's formula was summed over the electrons' semiclassical orbits on them, without magnetic breakdown. Except in any section on phonons, the scattering isn't calculated. Every state is assumed to have either the same mean free path λ or the same relaxation time, whose size then cancels from the weak-field Hall coefficient. In r²SCAN, PBEsol, LAK, HSE06 and r²SCAN with spin–orbit coupling the sheets are the program's coarser ones, since the run with the usual ones failed. The Hall tensors for assumed scattering in r²SCAN, PBEsol, LAK, HSE06 and r²SCAN with spin–orbit coupling, at 295 K, and any bands' parts of them, come instead from further runs, in which our own code summed the weak-field limit of Chambers's formula over the sheets' triangles, with no orbits. Those sheets were cut at the usual accuracy, though in PBEsol without the program's optional refinement.", "definitions": "The Hall tensor R is that of E = (R B) × J, and is negative for electrons. Its mean is a third of its trace. The Hall density is 1/|eR|, from that mean, and counts the carriers only for a single round pocket. ρλ is the resistivity times an equal path, and its mean is that of the mean conductivity. The Hall mobility is the size of the mean R over the mean resistivity, so in an anisotropic metal it mixes directions. It's left out where the anisotropy is extreme, or puts it above the mobility for every choice of axes. The ballistic conductance is per area of the named plane. x lies along a, y in the plane of a and b, and z at right angles to both.", "tests": "Our tests, as shares of a Hall tensor's largest component (or of 0.5e-10 m³/C, if that is more), for assumed scattering: in the main method, finer meshes and sheets moved about 4,000 metals' tensors at 0 K by a median 0.3%, about one in 100 by over 10%, and the worst by 56%. Our own sum over the triangles stands in for the orbits where the usual sheets failed, where ρλ differs over tenfold between directions, or where the tensors at 0 and 295 K lie very far apart. In PBEsol, VASP with BoltzTraP2 repeated 131 cells of up to 8 atoms within a median 2.5% for equal paths and 5% for equal times, though a tenth were over about 20% off, and the worst 73%. The finer settings moved the mean transverse magnetoresistance at 100 T nm by a median 0.3% of itself and up to 20%, where it's over 0.001%. HSE06's k-mesh is twice as coarse as the others', and neither it nor the phonons' meshes were tested.", "lab_check": "Our Hall coefficients missed their lab check, which was fixed beforehand for equal paths. In 15 nonmagnetic compounds at room temperature, two of them silicides and none an aluminide, the main method's differed from the measured ones by a median 59%, with one sign wrong, and 5 of 14 elements' signs were wrong too. For equal times the compounds' differed by 57%, with no sign wrong. With the phonons' own scattering they differed by 39%, with no sign wrong, in the 14 that gave a value. Most of the measurements are of films or were read off figures, and three doubtful ones were left out. Other studies of three of our worst misses, which we looked for only afterwards, differ from those used by up to tenfold and lie nearer to ours, so these figures may overstate our errors up to twofold.", "doubts": ["Some of these results are doubtful; see the notes after them."], "with_the_phonons'_scattering": "Its phonons weren't calculated, so its stability is unchecked too.", "Hall_coefficient_at_295_K_for_assumed_scattering_1e-10_m3_C": {"r²SCAN": {"equal_mean_free_paths": {"field along a": 1.12, "field along c": -3.29, "mean": -0.349}, "equal_relaxation_times": {"field along a": 1.12, "field along c": -3.75, "mean": -0.5}}, "PBEsol": {"equal_mean_free_paths": {"field along a": 0.867, "field along c": -2.71, "mean": -0.324}, "equal_relaxation_times": {"field along a": 0.849, "field along c": -3.63, "mean": -0.645}}, "LAK": {"equal_mean_free_paths": {"field along a": 1.72, "field along c": -3.87, "mean": -0.139}, "equal_relaxation_times": {"field along a": 1.48, "field along c": -3.94, "mean": -0.33}}, "HSE06": {"equal_mean_free_paths": {"field along a": 1.27, "field along c": 4.07, "mean": 2.2}, "equal_relaxation_times": {"field along a": -1.5, "field along c": 0.488, "mean": -0.837}}, "r²SCAN with spin–orbit coupling": {"equal_mean_free_paths": {"field along a": 1.14, "field along c": -2.73, "mean": -0.154}, "equal_relaxation_times": {"field along a": 1.07, "field along c": -3.39, "mean": -0.42}}}, "its_mean_for_equal_paths": {"sign": "The methods disagree on its sign.", "range_across_methods_1e-10_m3_C": 2.55, "as_percent_of_their_mean_size": 400.0, "equal_times_give_the_opposite_sign_in": ["HSE06"]}, "from_that_mean": {"r²SCAN": {"sign": "as of electrons", "Hall_density_1e22_per_cm3": 17.9, "Hall_density_per_atom": 2.2, "Hall_mobility_for_each_nm_of_path_cm2_V_s": 0.182}, "PBEsol": {"sign": "as of electrons", "Hall_density_1e22_per_cm3": 19.3, "Hall_density_per_atom": 2.37, "Hall_mobility_for_each_nm_of_path_cm2_V_s": 0.17}}, "by_band_in_r²SCAN_for_equal_paths": {"about": "The bands near the Fermi level, upwards in energy, but for those with next to no part. Two that a screw axis sticks together on a face of the zone count as one.", "bands": [{"percent_of_the_conductivity": 0.0, "part_of_the_mean_Hall_coefficient_1e-10_m3_C": 0.01}, {"percent_of_the_conductivity": 0.1, "part_of_the_mean_Hall_coefficient_1e-10_m3_C": 0.014}, {"percent_of_the_conductivity": 3.0, "part_of_the_mean_Hall_coefficient_1e-10_m3_C": 0.784}, {"percent_of_the_conductivity": 8.7, "part_of_the_mean_Hall_coefficient_1e-10_m3_C": 2.3}, {"percent_of_the_conductivity": 37.6, "part_of_the_mean_Hall_coefficient_1e-10_m3_C": 2.08}, {"percent_of_the_conductivity": 32.4, "part_of_the_mean_Hall_coefficient_1e-10_m3_C": -3.53}, {"percent_of_the_conductivity": 14.4, "part_of_the_mean_Hall_coefficient_1e-10_m3_C": -1.34}, {"percent_of_the_conductivity": 3.8, "part_of_the_mean_Hall_coefficient_1e-10_m3_C": -0.667}]}, "magnetoresistance": {"about": "The rise of the resistivity in a field, in % and to no finer than 0.001, for equal paths. It depends only on the field times the path. A mean is over fields and currents along x, y and z. These values have no lab check.", "transverse_mean": {"r²SCAN": {"100 T nm": 3.2, "1000 T nm": 64.0}, "PBEsol": {"100 T nm": 3.2, "1000 T nm": 63.0}, "LAK": {"100 T nm": 3.2, "1000 T nm": 64.0}, "HSE06": {"100 T nm": 3.7, "1000 T nm": 73.0}, "r²SCAN with spin–orbit coupling": {"100 T nm": 2.9, "1000 T nm": 63.0}}, "longitudinal_mean": {"r²SCAN": {"100 T nm": 1.2, "1000 T nm": 17.0}, "PBEsol": {"100 T nm": 1.2, "1000 T nm": 17.0}, "LAK": {"100 T nm": 1.2, "1000 T nm": 17.0}, "HSE06": {"100 T nm": 1.8, "1000 T nm": 21.0}, "r²SCAN with spin–orbit coupling": {"100 T nm": 1.1, "1000 T nm": 17.0}}, "in_r²SCAN_at_100_T_nm": {"field along x": {"current along x": 1.5, "current along y": 3.6, "current along z": 4.0}, "field along y": {"current along x": 3.6, "current along y": 1.5, "current along z": 4.0}, "field along z": {"current along x": 2.1, "current along y": 2.1, "current along z": 0.62}}}, "Fermi_surface": {"r²SCAN": {"rho_lambda_1e-16_ohm_m2": {"along a": 27.5, "along c": 11.9, "mean": 19.1}, "mean_speed_1e5_m_s": 2.97, "ballistic_conductance_1e15_S_m2": {"(001)": 0.526, "(100)": 0.289, "(110)": 0.308, "(101)": 0.475, "(111)": 0.447}}, "PBEsol": {"rho_lambda_1e-16_ohm_m2": {"along a": 27.5, "along c": 11.8, "mean": 19.1}, "mean_speed_1e5_m_s": 2.84, "ballistic_conductance_1e15_S_m2": {"(001)": 0.529, "(100)": 0.29, "(110)": 0.309, "(101)": 0.478, "(111)": 0.449}}, "LAK": {"rho_lambda_1e-16_ohm_m2": {"along a": 28.3, "along c": 12.2, "mean": 19.7}, "mean_speed_1e5_m_s": 2.95, "ballistic_conductance_1e15_S_m2": {"(001)": 0.512, "(100)": 0.28, "(110)": 0.298, "(101)": 0.463, "(111)": 0.436}}, "HSE06": {"rho_lambda_1e-16_ohm_m2": {"along a": 25.4, "along c": 13.6, "mean": 19.7}, "mean_speed_1e5_m_s": 4.25, "ballistic_conductance_1e15_S_m2": {"(001)": 0.475, "(100)": 0.309, "(110)": 0.321, "(101)": 0.439, "(111)": 0.419}}, "r²SCAN with spin–orbit coupling": {"rho_lambda_1e-16_ohm_m2": {"along a": 27.7, "along c": 12.3, "mean": 19.5}, "mean_speed_1e5_m_s": 2.88, "ballistic_conductance_1e15_S_m2": {"(001)": 0.51, "(100)": 0.284, "(110)": 0.304, "(101)": 0.462, "(111)": 0.437}}}, "at_0_K": {"Hall_coefficient_1e-10_m3_C": {"r²SCAN": {"equal_mean_free_paths": {"field along a": -0.023, "field along c": -4.43, "mean": -1.49}, "equal_relaxation_times": {"field along a": 1.63, "field along c": -4.53, "mean": -0.426}}}, "largest_change_of_a_component_with_finer_meshes_and_sheets_in_r²SCAN": {"equal_mean_free_paths": {"1e-10_m3_C": 0.006, "percent_of_the_largest_component": 0.1}, "equal_relaxation_times": {"1e-10_m3_C": 0.011, "percent_of_the_largest_component": 0.2}}}, "copper_calculated_likewise": {"Hall_coefficient_at_295_K_1e-10_m3_C": {"with_the_phonons'_scattering": {"r²SCAN": -0.399, "PBEsol": -0.389, "RPBE": -0.477}, "equal_mean_free_paths": {"r²SCAN": -0.357, "PBEsol": -0.358, "LAK": -0.35, "HSE06": -0.375}, "equal_relaxation_times": {"r²SCAN": -0.452, "PBEsol": -0.453, "LAK": -0.444, "HSE06": -0.472}}, "transverse_magnetoresistance_at_100_T_nm_percent": {"r²SCAN": 0.027, "PBEsol": 0.027, "LAK": 0.027, "HSE06": 0.028}}, "structure_in_r²SCAN": {"conventional_cell": {"lengths_A": [9.7716, 9.7716, 6.1852], "angles_deg": [90.0, 90.0, 90.0]}, "primitive_vectors_A": [[-4.8858, 4.8858, 3.0926], [4.8858, -4.8858, 3.0926], [4.8858, 4.8858, -3.0926]], "fractional_sites": [["La", 0.75, 0.25, 0.5], ["La", 0.0, 0.0, 0.0], ["Ni", 0.5, 0.5, 0.0], ["Ni", 0.25, 0.75, 0.5], ["Ni", 0.1113, 0.4405, 0.9215], ["Ni", 0.519, 0.1898, 0.0785], ["Ni", 0.1905, 0.769, 0.8292], ["Ni", 0.9398, 0.3613, 0.1708], ["Ni", 0.231, 0.8095, 0.1708], ["Ni", 0.6387, 0.0602, 0.8292], ["Ni", 0.8102, 0.481, 0.9215], ["Ni", 0.5595, 0.8887, 0.0785], ["Ni", 0.6387, 0.8095, 0.5785], ["Ni", 0.231, 0.0602, 0.4215], ["Ni", 0.5595, 0.481, 0.6708], ["Ni", 0.8102, 0.8887, 0.3292], ["Ni", 0.519, 0.4405, 0.3292], ["Ni", 0.1113, 0.1898, 0.6708], ["Ni", 0.9398, 0.769, 0.5785], ["Ni", 0.1905, 0.3613, 0.4215], ["Si", 0.375, 0.625, 0.75], ["Si", 0.875, 0.625, 0.25], ["Si", 0.375, 0.125, 0.75], ["Si", 0.375, 0.625, 0.25]]}, "notes_on_the_results": {"doubts": ["In HSE06 the program warned of a possible lower state, with a gap or unpaired spins, though true metals can get that warning too. None was searched for.", "In r²SCAN its bands' parts of the mean Hall coefficient for equal paths nearly cancel, so unequal scattering could change even its sign.", "In r²SCAN its ρλ differs 2.3-fold between directions, so a polycrystal's Hall coefficient can lie far from this mean.", "In HSE06 the Hall tensor's terms change sharply with energy, which our row of energies may not resolve, so at 295 K it may be 10% off or more."]}, "run_times": ["relaxation of the crystal in our DFT code, with no result as it ran out of memory: 771 s on 32 vCPUs (Intel Xeon).", "r²SCAN relaxation of the crystal, with a search for lower electronic states, in our DFT code (24 atoms): 99 s on one H100.", "r²SCAN Fermi sheets at 295 K, with their orbits in a magnetic field, in our DFT code, in which at least one calculation stopped for want of memory: 785 s on 16 vCPUs (Intel Xeon).", "r²SCAN Fermi sheets at 295 K, with their orbits in a magnetic field, in our DFT code (24 atoms): 265 s on 16 vCPUs (Intel Xeon).", "r²SCAN Fermi sheets at 0 K, with their orbits in a magnetic field, in our DFT code, 2 runs (24 atoms): 125 to 389 s each on 16 vCPUs (AMD EPYC, Intel Xeon).", "PBEsol Fermi sheets at 295 K, with their orbits in a magnetic field, in our DFT code, in which at least one calculation stopped for want of memory: 250 s on 16 vCPUs (AMD EPYC).", "PBEsol Fermi sheets at 295 K, with their orbits in a magnetic field, in our DFT code (24 atoms): 156 s on 16 vCPUs (Intel Xeon).", "LAK Fermi sheets at 295 K, with their orbits in a magnetic field, in our DFT code, in which at least one calculation stopped for want of memory: 755 s on 16 vCPUs (Intel Xeon).", "LAK Fermi sheets at 295 K, with their orbits in a magnetic field, in our DFT code (24 atoms): 288 s on 16 vCPUs (Intel Xeon).", "HSE06 Fermi sheets at 295 K, with their orbits in a magnetic field, in our DFT code, in which at least one calculation stopped for want of memory: 746 s on 16 vCPUs (AMD EPYC).", "HSE06 Fermi sheets at 295 K, with their orbits in a magnetic field, in our DFT code (24 atoms): 595 s on 16 vCPUs (Intel Xeon).", "r²SCAN with spin–orbit coupling Fermi sheets at 295 K, with their orbits in a magnetic field, in our DFT code, in which at least one calculation stopped for want of memory: 3,849 s on 16 vCPUs (Intel Xeon).", "r²SCAN with spin–orbit coupling Fermi sheets at 295 K, with their orbits in a magnetic field, in our DFT code (24 atoms): 948 s on 16 vCPUs (Intel Xeon).", "r²SCAN Fermi sheets at 295 K, for the sum over their triangles, in our DFT code, in which at least one calculation stopped for want of memory: 269 s on 16 vCPUs (Intel Xeon).", "r²SCAN Fermi sheets at 295 K, for the sum over their triangles, in our DFT code (24 atoms): 895 s on 32 vCPUs (Intel Xeon).", "PBEsol Fermi sheets at 295 K, for the sum over their triangles, in our DFT code, in which at least one calculation stopped for want of memory: 373 s on 16 vCPUs (Intel Xeon).", "PBEsol Fermi sheets at 295 K, for the sum over their triangles, in our DFT code (24 atoms): 93 s on 32 vCPUs (AMD EPYC).", "LAK Fermi sheets at 295 K, for the sum over their triangles, in our DFT code, in which at least one calculation stopped for want of memory, 2 runs: 286 to 319 s each on 16 vCPUs (Intel Xeon).", "LAK Fermi sheets at 295 K, for the sum over their triangles, in our DFT code, 2 runs (24 atoms): 310 to 1,750 s each on 32 vCPUs (Intel Xeon).", "HSE06 Fermi sheets at 295 K, for the sum over their triangles, in our DFT code, 2 runs (24 atoms): 486 to 4,612 s each on 16 vCPUs (AMD EPYC, Intel Xeon).", "r²SCAN with spin–orbit coupling Fermi sheets at 295 K, for the sum over their triangles, in our DFT code, in which at least one calculation stopped for want of memory, 2 runs: 366 to 949 s each on 16 vCPUs (AMD EPYC, Intel Xeon).", "r²SCAN with spin–orbit coupling Fermi sheets at 295 K, for the sum over their triangles, in our DFT code, in which at least one calculation stopped for want of memory, 2 runs: 371 to 403 s each on 32 vCPUs (AMD EPYC).", "r²SCAN with spin–orbit coupling Fermi sheets at 295 K, for the sum over their triangles, in our DFT code, 2 runs (24 atoms): 432 to 2,509 s each on 32 vCPUs (AMD EPYC)."]}